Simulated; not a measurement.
{"formula": "CaMgSi2O6", "space_group": "C2/c", "property": "point defect", "of": {"defect": "N on O's site", "site": ["O", "8f", 0.1547, 0.4882, 0.4315]}, "method": {"name": "r²SCAN supercell at one k-point, searched from several starting structures in PBEsol, relaxed in VASP, given its energies by single points in our DFT code, corrected for its size, and set against HSE06's band edges", "program": "VASP 6.6.1 for the supercells' structures, with our DFT code for their energies, our DFT code for the band edges and the permittivity, and pydefect 0.10.1 for the correction", "known_error": "Twenty-four acceptors' levels were 0.26 eV from measured ones on average, and mostly too deep; formation energies were 0.5 eV off for Schottky and Frenkel pairs, nearly all in halides, and a like calculation of neutral oxygen vacancies was 0.8 eV off. All those tests but the oxygen vacancies' had VASP's energies for the supercells, and not our DFT code's. The cells weren't relaxed again in our DFT code, which would usually change the energies only slightly. A capture's relaxation and emission peak are more sensitive to that."}, "notes": ["Each charge's spin was chosen at a k-point that splits degenerate levels, and in PBEsol unless another came close there, so a higher one may be the true one. Only the nearest neighbours are listed, so longer bonds may be left out. HSE06 often makes so wide a gap too narrow, by a few tenths of an eV or, in the widest, by over 2 eV, so levels may lie further from one edge or both than is given, and one just inside the true gap may be missed. The edges' error also passes into the formation energies of charged states, and of those with a shallow or localised carrier.", "The remaining notes are on the crystal's structure and ground state.", "The gap in r²SCAN is typically 20 to 30% too narrow, by our tests."], "caution": "Some of these results are doubtful; see the notes after them.", "values": {"host_band_gap_eV": 6.5, "stable_charges": [1, 0, -1], "transition_levels": [{"charges": "+1/0", "above_valence_band_eV": 1.38, "below_conduction_band_eV": 5.12}, {"charges": "0/-1", "above_valence_band_eV": 2.87, "below_conduction_band_eV": 3.64}], "formation_energy_with_fermi_level_at_valence_band_top_eV": {"+1": null, "0": 2.23, "-1": 5.1}, "formation_energy_with_fermi_level_in_mid_gap_eV": 1.85, "growth_for_these_energies": {"favours_the_defect": "most", "chemical_potentials_from_elements_at_0_K_eV": {"N": -1.03, "O": -3.8}, "in_equilibrium_with": ["the phases into which the crystal would decompose, in its place", "N₂ gas at 1000 K and 1 bar", "solid CaSiO₃ from the Materials Project", "solid Ca₃Mg₅Si₈O₂₄ from the Materials Project", "solid Mg₂SiO₄ from the Materials Project", "solid Si₂ON₂ from the Materials Project"]}, "unpaired_electrons": {"+1": null, "0": 1, "-1": 0}, "capture_of_a_carrier": {"charge_before": 0, "captures": "electron", "zero_phonon_line_eV": 3.64, "relaxation_energy_eV": 1.41, "mean_phonon_energy_meV": 84, "huang_rhys_factor": null, "classical_barrier_to_nonradiative_capture_eV": null, "emission_peak_if_radiative_eV": 2.23, "emission_width_at_300_K_eV": 0.84}}, "structure": {"cell": {"a": 10.012, "b": 9.699, "c": 5.505, "beta": 110.84}, "sites": [["Ca", "4e", 0, 0.107, 0.25], ["Mg", "4e", 0, 0.7601, 0.25], ["Si", "8f", 0.1996, 0.417, 0.1987], ["O", "8f", 0.1143, 0.2751, 0.1114], ["O", "8f", 0.1272, 0.096, 0.6861], ["O", "8f", 0.1547, 0.4882, 0.4315]], "relaxed_in": "r²SCAN", "starting_structure": "a calculated one from the Materials Project"}, "ground_state": {"method": "r²SCAN", "program": "our DFT code", "energy_above_hull_meV_per_atom": 80, "magnetic_order": "none"}, "notes_on_the_results": {"notes": ["Charges from +1 to −1 were calculated, in a supercell of 60 atoms whose images lie 9.6 Å apart. There, at one mean-value k-point, away from Γ, VASP relaxed 13 defect structures with PBEsol, and then, with r²SCAN, the best at each charge that the defect held. A relaxation stops, often at its first step in the second functional, once it is predicted to gain under 4 meV more in the first or 8 meV in the second, and that gain is counted. One that runs out of steps may have up to 50 meV left. The size correction (after Kumagai and Oba) uses a static permittivity of 6.0 to 7.0 by axis. Of three sites it is on the one that is lowest at a charge of −1, by 1.03 and 1.33 eV in PBEsol. Its other charges were started only there, and on another site its levels may differ.", "Aligned by the mean electrostatic potential, HSE06's valence-band top lies 0.84 eV below r²SCAN's, and its conduction-band bottom 0.30 eV above r²SCAN's, whose gap is 5.36 eV with the supercell's settings. Unless it is said below, a deep level stays put while those edges move, so its depth changes by that edge's shift.", "The formation energies and levels are from single points in our DFT code with r²SCAN, at the same k-point, on the structures that VASP relaxed: the perfect cell's and the defect's at charges of +1, 0 and −1. The elements' energies are our DFT code's too, as the chemical potentials are. The structures, the spins, the orbitals that decide which states count and the relaxation that follows a capture are VASP's. So are r²SCAN's own gap and band edges above.", "At a charge of −1, it has 2 Si at 1.68 Å and 1 Mg at 2.21 Å, where O had 2 Si at 1.65 Å, and lies 0.6 Å off the site. At a charge of 0, with one unpaired electron and 77% of the atoms' spin on one N, it has 2 Si at 1.75 to 1.78 Å and 1 Mg at 2.42 Å, where O had 2 Si at 1.65 Å, and lies 0.5 Å off the site. At a charge of +1, with two unpaired electrons and 70% of the atoms' spin on one N, it has 2 Si at 1.81 Å, where O had 2 Si at 1.65 Å.", "These energies put the crystal 65 meV per atom above its competing phases of other formulas, so it is taken as level with them, which narrows the chemical potentials' range or fixes them.", "At a charge of 0 the defect can capture an electron from the conduction-band bottom, which frees 3.64 eV. The atoms then move, by 2.0 amu^½ Å in mass-weighted distance, and give 1.41 eV to phonons, so the emission peaks at 2.23 eV. Of that relaxation, 0.50 eV is the correction for the cell's size, mostly for the ions' polarisation beyond it. The motion and its forces are only those within the cell. By the forces that set off that motion, the phonons' mean energy is 84 meV. That makes the band 0.81 eV wide at half its height in the cold, and 0.84 eV at 300 K. The classical barrier to capture and the Huang–Rhys factor are too sensitive to the small forces that were left on the initial structure to be given. Any error in HSE06's gap passes into these energies. Stiff modes rule the phonons' mean energy, so a Huang–Rhys factor made from it would be a lower bound. In our tests in GaN, this method's emission peaks were 0.15 to 0.9 eV too low.", "N₂ and O₂ are taken as no richer than at 1000 K and 1 bar, and all else is at 0 K. With the Fermi level less than 1.40 eV below the conduction-band bottom its energy is below zero, so it would form until it had pushed the Fermi level back. No growth is in equilibrium with so unstable a crystal. Its own atoms' chemical potentials are on average 0.06 eV higher than those that are used, and one element's may be many times that, which would shift the formation energies, but not the levels.", "With two or more holes, this defect may have a lower structure than the search found, since the atoms around it can then bond or move in more ways than were tried. So the values that this is likeliest to change aren't given, and the others are for the structures that were found.", "The remaining notes are on the crystal's structure and ground state.", "The crystal lies 80 meV per atom above another structure of this formula, a measured one (COD 1000007) in space group C2/c too but with its atoms arranged differently."]}, "run_times": {"this_property": ["Our DFT code, r²SCAN single point (20 atoms, 36 k-points): 12 s on 4 vCPUs (AMD EPYC).", "Our DFT code, HSE06 single point with band energies (20 atoms, 24 k-points, bands at 1 k-point): 49 s on 16 vCPUs (AMD EPYC).", "Our DFT code, r²SCAN single point with band energies (20 atoms, 75 k-points, bands at 4 k-points): 17 s on 4 vCPUs (AMD EPYC).", "Our DFT code, r²SCAN DFPT Γ-point phonons, permittivity and Born charges with their ground state (20 atoms, 36 k-points, further k-points of its own for the field's response): 26 s on 16 vCPUs (AMD EPYC).", "pydefect, finite-size charge corrections, 14 runs: 2 to 3 s each on 4 vCPUs (AMD EPYC), summing to 33 s.", "Our DFT code, r²SCAN single point, 4 runs (60 atoms, 1 k-point): from 13 s to 51 s (spin-polarised, charged cell) on 4 vCPUs (Intel Xeon), summing to 2.1 min.", "Its runs, timed or not, include those on the perfect crystal, and any on an element, but not those behind its hull of competing phases."]}}